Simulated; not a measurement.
{"formula": "Ti2Ir2BiAs", "space_group": "Pm", "property": "orbital make-up of the electronic states", "method": {"name": "r²SCAN, with Löwdin's projections of the states", "program": "our DFT code", "known_error": "In our tests on 61 crystals, our DFT code and VASP agreed within 0.05 eV on a centre and 1 point on a share nine times in ten, but another choice of orbitals often changes a share by 10 to 60% of itself, and typically moves a centre by 0.1 eV, or by 0.3 for an early metal's d and 0.7 for a metal's p."}, "notes": ["Our DFT code projects the states on free atoms' orbitals, made orthogonal by Löwdin's method, and our own script averages over energy, so counts and shares are approximate.", "A shell's centre is the mean energy of the middle 80% of its filled states, over all its element's atoms, and its marks are the means around their 10% and 90% points. Its count includes its share of the bonds, so a formally empty shell has one too.", "Energies are from the valence-band top, and states are counted down to −12 eV, or −17 for Ti 3d, Bi 6s, Bi 6p, As 4s and As 4p. A shell may have gaps between its marks, so its centre is a mean and needn't be a level. Weight in a distant band can pull a mark far out, and the centre too.", "The shares of the highest filled and the lowest empty state are means over any states that are degenerate with them. Those within 0.3 eV can differ, since a flatter band nearby can outweigh that state.", "The rest of the states lies in shells that aren't named, such as most elements' outer s, or in no orbital, as between the atoms. At the lowest empty state it is so large that the named shells are a poor description. Most metals' empty p shells aren't projected on, so their neighbours' counts and shares take in part of that weight.", "These states are calculated without spin–orbit coupling, which would split Bi 6p and Ir 5d.", "The remaining notes are on the crystal's structure and ground state.", "With spin–orbit coupling a gap in r²SCAN is usually too narrow, so it needn't be nearer the real one than the gap without."], "caution": "The crystal's structure or ground state is in some doubt; see the notes after the results.", "values": {"filled_shells": {"Ti 3d": {"electrons_per_atom": 2.8, "centre_eV": -1.89, "lower_mark_eV": -4.9, "upper_mark_eV": -0.4}, "Ir 5d": {"electrons_per_atom": 8.1, "centre_eV": -3.08, "lower_mark_eV": -5.0, "upper_mark_eV": -1.4}, "Bi 6s": {"electrons_per_atom": 1.7, "centre_eV": -11.81, "lower_mark_eV": -12.4, "upper_mark_eV": -7.3}, "Bi 6p": {"electrons_per_atom": 3.6, "centre_eV": -3.7, "lower_mark_eV": -5.9, "upper_mark_eV": -0.7}, "As 4s": {"electrons_per_atom": 1.6, "centre_eV": -11.85, "lower_mark_eV": -12.4, "upper_mark_eV": -7.5}, "As 4p": {"electrons_per_atom": 3.7, "centre_eV": -4.13, "lower_mark_eV": -6.0, "upper_mark_eV": -0.9}}, "shares_within_0.3_eV_of_the_valence_band_top_percent": {"Ti 3d": 73, "Bi 6p": 9, "Ir 5d": 7, "As 4p": 3, "the rest": 6}, "shares_within_0.3_eV_of_the_conduction_band_bottom_percent": {"Ti 3d": 74, "As 4s": 5, "Ir 5d": 4, "As 4p": 3, "Bi 6s": 2, "Bi 6p": 2, "the rest": 9}, "shares_of_the_highest_filled_state_percent": {"Ti 3d": 85, "Bi 6p": 7, "Ir 5d": 1, "As 4p": 1, "the rest": 6}, "shares_of_the_lowest_empty_state_percent": {"As 4s": 27, "Bi 6s": 15, "Ti 3d": 13, "Ir 5d": 1, "the rest": 43}}, "structure": {"cell": {"a": 10.539, "b": 4.289, "c": 10.606, "beta": 109.55}, "sites": [["Ti", "1a", 0, 0, 0], ["Ti", "1a", 0.2403, 0, 0.7553], ["Ti", "1a", 0.489, 0, 0.5099], ["Ti", "1a", 0.748, 0, 0.2739], ["Ti", "1b", 0.1194, 0.5, 0.3985], ["Ti", "1b", 0.3729, 0.5, 0.1353], ["Ti", "1b", 0.6128, 0.5, 0.8787], ["Ti", "1b", 0.8736, 0.5, 0.635], ["Ir", "1a", 0.0018, 0, 0.7563], ["Ir", "1a", 0.238, 0, 0.5174], ["Ir", "1a", 0.5071, 0, 0.2729], ["Ir", "1a", 0.7437, 0, 0.0078], ["Ir", "1b", 0.1239, 0.5, 0.1172], ["Ir", "1b", 0.3595, 0.5, 0.8732], ["Ir", "1b", 0.604, 0.5, 0.6242], ["Ir", "1b", 0.8728, 0.5, 0.4009], ["Bi", "1a", 0.2441, 0, 0.2622], ["Bi", "1a", 0.4926, 0, 0.0118], ["Bi", "1a", 0.7433, 0, 0.7555], ["Bi", "1b", 0.8746, 0.5, 0.1407], ["As", "1a", 0.9938, 0, 0.5134], ["As", "1b", 0.1202, 0.5, 0.8783], ["As", "1b", 0.3651, 0.5, 0.6342], ["As", "1b", 0.6203, 0.5, 0.39]], "relaxed_in": "r²SCAN", "starting_structure": "a calculated one from the Open Quantum Materials Database"}, "ground_state": {"method": "r²SCAN", "program": "our DFT code", "energy_above_hull_meV_per_atom": 69, "magnetic_order": "none"}, "notes_on_the_results": {"notes": ["The remaining notes are on the crystal's structure and ground state.", "The ground state's band edges weren't searched for again with spin–orbit coupling, so its gap with that may be too wide.", "Spin–orbit coupling narrows the gap in r²SCAN little, if at all. In our tests on such compounds of Pb, Bi or Po, that gap was typically 20 to 30% narrower than HSE06's, which may itself be too wide."]}, "run_times": {"this_property": ["Our DFT code, r²SCAN single point with density of states (24 atoms, 63 k-points, 468-point k-mesh for the density of states): 4.4 min on 16 vCPUs (Intel Xeon)."]}}